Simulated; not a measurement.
{"formula": "WFe2", "space_group": "P6_3/mmc", "property": "magnetocrystalline anisotropy and orbital moments", "method": {"name": "r²SCAN with spin–orbit coupling, in the projected form, by second variation, summed by tetrahedra, without the spins' canting", "program": "dft", "known_error": "On 20 ferromagnetic metals in our tests, given their measured structures and orders, it had the measured easy direction for 16 and the anisotropy constant within a factor of two for 10, but another order can reverse its sign. r²SCAN has no unique form for spins that can tilt. On 60 random magnets with small cells, in the DFT code but with smearing, older PAW data and coarser k-meshes, the spin–orbit part in its multicollinear form, which we trust less, differed from the projected form's by a median of 21%, and had the other sign for 6."}, "notes": ["With so heavy an element, second variation can be a third off a self-consistent result.", "The anisotropy is for 0 K, and includes the dipolar energy. We haven't tested the orbital moments against measurements.", "An element's sites are numbered as they come in the structure.", "The remaining notes are on the crystal's structure and ground state.", "r²SCAN puts the magnetic metals Cr, Fe and Co too low in energy beside many of their compounds, so one that has been made can seem unstable, most of all where that element is among its competing phases.", "r²SCAN can give a metal moments that are too large, or that the real one lacks, and can choose the wrong order."], "structure": {"cell": {"a": 4.785, "c": 7.806}, "sites": [["W", "4f", "1/3", "2/3", 0.06], ["Fe", "2a", 0, 0, 0], ["Fe", "6h", 0.8301, 0.6602, 0.25]], "relaxed_in": "r²SCAN", "starting_structure": "a calculated one from the Materials Project"}, "values": {"anisotropy_constant_MJ_per_m3": -4.57, "anisotropy_energy_meV_per_magnetic_atom": -0.55, "easy_plane_at_right_angles_to": "c", "direction_is_clear_of_the_k_point_error": true, "field_that_turns_it_out_of_the_plane_T": 7.3, "spin_magnetisation_T": 1.57, "orbital_moments_μB": {"spins along c": {"W": -0.047, "Fe1": 0.111, "Fe2": 0.058}, "spins along a": {"W": -0.055, "Fe1": 0.051, "Fe2": 0.079}}}, "ground_state": {"method": "r²SCAN", "program": "dft", "energy_above_hull_meV_per_atom": 133, "magnetic_order": "ferromagnetic"}, "notes_on_the_results": {"notes": ["Spin–orbit coupling is added to the collinear state by second variation. In r²SCAN the spin moments within atomic spheres are W 0.11, Fe1 2.67, Fe2 2.62 μB.", "The spins lie in the plane at right angles to c. Along c they cost 0.55 meV per magnetic atom more, so K = −4.57 MJ/m³, to within about 0.12 from the k-points and how they are summed.", "In meV per magnetic atom, the energy along a less that along c is made of −0.58 from spin–orbit coupling in second variation with smearing, +0.03 from removing the smearing and +0.00 from the dipolar fields between the atoms (without a sample's shape). Half the change in each element's spin–orbit energy is W −0.53, Fe +0.03. That splits what two elements cause together equally between them, and would add up to the first part if second order were exact.", "Orbital moments are means over a site's atoms, projected on orthogonalised (Löwdin) atomic orbitals, in second variation, and positive where parallel to the atom's spin.", "As a magnet it has no easy axis, and so no magnetic hardness.", "The dipolar part is summed over the spin density of the run without spin–orbit coupling. It leaves out each atom's field on itself, taking an atom to be all the points that lie nearest to it.", "In its projected form, r²SCAN sees the spin density only along the direction that is being tested, so a tilt of the spins away from that direction has no exchange field. Symmetry lets the spins cant when they lie along some of these directions. The projected form leaves out the energy of that canting, which can exceed the whole anisotropy, and reverse its sign.", "The finest k-mesh has 2,560 points. The directions' energies are summed on it by tetrahedra, which have no smearing but converge more slowly with the k-mesh. The density, the spin and orbital moments and the elements' shares have a Gaussian smearing of 0.1 eV. The PAW data and the cutoff, of 561 eV, are the defaults of the DFT code."]}, "run_times": {"this_property": ["r²SCAN single point (12 atoms, 320 k-points, spin-polarised): 22 s on 4 vCPUs (Intel Xeon).", "NumPy and SciPy, dipolar sum over the spin density: 7 s on 4 vCPUs (Intel Xeon).", "r²SCAN single point with force-theorem magnetic anisotropy, continued from the converged state (12 atoms, 320 k-points, 2,560-point k-mesh for the non-self-consistent bands, spin-polarised): 5.4 min on 4 vCPUs (Intel Xeon).", "Together these used 24 vCPU-minutes."]}}